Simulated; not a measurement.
{"material": "Hf0.5Zr0.5O2, as a (101) film at +1% biaxial strain", "series": ["Hf0.5Zr0.5O2, in a cell of 32 formula units, as a film at +1% strain: the film's plane changes", "Hf0.5Zr0.5O2, in a cell of 32 formula units, as a (101) film: the strain changes", "Fluorite oxides, in a cell of 32 formula units, as a (101) film at +1% strain: the host changes"], "method": "Plane-wave PAW DFT in our DFT code, with static nuclei, in a neutral periodic cell of 32 formula units, Hf16Zr16O64. Structures were searched with the learned potential PET-MAD, which also proposed the steps, and relaxed on r²SCAN+rVV10's forces at the k-point (¼, ¼, ¼). Values in r²SCAN, PBEsol and LDA are each relaxed again in that functional, on its own lattice, and HSE06's are single points on the r²SCAN+rVV10 structures. Energies, gaps and charges are taken on four k-points that include Γ, after a search for lower electronic states, which also tries spin in the main method, and in the others if the gap is narrow. A gap is between the last filled and the first empty level there, a defect's included. The smooth cutoff is centred at 570 eV, or 510 eV in HSE06. The film is a bulk cell with no surfaces, whose plane is held at this strain from the same composition's stress-free polar phase (positive is tensile). It can stretch and shear out of that plane. The polar phase's long axis is a, its polar and spacer layers alternate along b, and its polar axis is c. Space groups are those of the pure oxides. Each phase was tested for a plateau by relaxing its atoms further, towards 0.001 eV/Å, and then its cell if they moved, and any fall of over 0.5 meV per formula unit was kept. The cations are in one fixed quasi-random arrangement. Coordinations are Hoppe's effective ones, with their weighted bond lengths. Each rival phase is clamped to the same plane, in the lowest of the orientations that fit it best. The polar phase has the film's named orientation, and is listed again in its own lowest one, which is the fair match for its rivals. Lattices are in the first one's axes. Only a second search, over more orientations, found the monoclinic phase. The first search's cell relaxed to a structure nearer to the polar phase, and ended 81.2 meV per formula unit lower in r²SCAN+rVV10. The other methods keep the main one's orientations, which needn't be their lowest, as the functionals differ in how far they favour a denser one. A phase that wasn't found may last in an orientation that fits less well. Two cells' levels are lined up by the mean electrostatic potential at their O atoms. There is no vibrational, surface or interface energy.", "known_errors": ["The checks against measurements give mean differences, for r²SCAN+rVV10 unless another method is named. Our marks were set beforehand. A value's is in brackets, and changes between compositions or stresses have to be within 50% of their size, with 80% going the right way.", "The polar phase's lattice constants, against measured ones of HfO2 with Ce, Y or Zr and of ZrO2: 0.6% off on 16 values (mark 1%). This met our marks.", "The HSE06 gap, against a film of Hf0.5Zr0.5O2: 6% too high on 1 value (mark 10%). This met our marks.", "The tetragonal phase's energy over the monoclinic's at 0 K, against the heats of that change in hot HfO2 and ZrO2: 28% too high on 2 values (mark 30%); the change is 98% off. This missed our marks.", "Whether the dopants with which one lab found a high remanent polarisation (Y, La, Sr, Ba, Nd, Sm and Er) favour polar over monoclinic HfO2, at 6.25%, more than those with a low one (Al, Ga, In, Mg, Co and Ni): 42 of 42 pairs go the right way. This met our marks. The order within either group wasn't tested.", "Which way HfO2's phases move with more Y, Sr, Ba, Mg or Ce, against experiment: 5 of 6 go the right way. This met our marks. The wrong one is Mg's.", "Other dopants weren't checked, nor the effects of vacancies or strain.", "VASP's r²SCAN+rVV10 differs by 6% on 23 energies (of 36 meV per formula unit on average).", "In undoped crystals, on 33 energies (of 47 meV per formula unit on average), the differences from the RPA are 6% for r²SCAN+rVV10, 33% for r²SCAN, 13% for PBEsol, 35% for LDA and 50% for HSE06.", "A doped cell's stress-free phases are searched twice, the second time harder. So a lower form may remain.", "Another quasi-random arrangement of the dopants changed 84 energies between phases by 24% on average, and 28 meV per formula unit at most."], "energy_over_the_polar_phase_meV_per_formula_unit": {"monoclinic (P2₁/c)": {"r²SCAN+rVV10": 81.6, "r²SCAN": 78.8, "PBEsol": 71.5, "LDA": 79.5, "HSE06": 83.3, "methods_agree_on_the_sign": "yes"}, "antipolar orthorhombic (Pbca)": {"r²SCAN+rVV10": -12.7, "r²SCAN": -8.3, "PBEsol": -10.2, "LDA": -12.4, "HSE06": -6.3, "methods_agree_on_the_sign": "yes"}, "tetragonal (P4₂/nmc)": {"r²SCAN+rVV10": 50.2, "r²SCAN": 52.0, "PBEsol": 47.2, "LDA": 38.1, "HSE06": 51.7, "methods_agree_on_the_sign": "yes"}, "best-oriented polar": {"r²SCAN+rVV10": -0.1, "r²SCAN": 0.0, "PBEsol": 0.1, "LDA": 0.3, "HSE06": -0.2, "methods_agree_on_the_sign": "too close to tell"}}, "lowest_of_these": {"r²SCAN+rVV10": "antipolar", "r²SCAN": "antipolar", "PBEsol": "antipolar", "LDA": "antipolar", "HSE06": "antipolar"}, "changes": {"from": "Hf0.5Zr0.5O2, as a (101) film at 0% biaxial strain", "the monoclinic (P2₁/c) phase's energy over that of the polar phase in the film's named orientation, in meV per formula unit": {"r²SCAN+rVV10": -10.2, "r²SCAN": -13.5, "PBEsol": -11.9, "LDA": -9.2, "HSE06": -15.7, "methods_agree_on_the_sign": "yes"}, "the antipolar orthorhombic (Pbca) phase's energy over that of the polar phase in the film's named orientation, in meV per formula unit": {"r²SCAN+rVV10": 3.0, "r²SCAN": 3.7, "PBEsol": 2.7, "LDA": 2.4, "HSE06": 4.1, "methods_agree_on_the_sign": "yes"}, "the tetragonal (P4₂/nmc) phase's energy over that of the polar phase in the film's named orientation, in meV per formula unit": {"r²SCAN+rVV10": -5.0, "r²SCAN": -5.6, "PBEsol": -4.6, "LDA": -2.7, "HSE06": -3.9, "methods_agree_on_the_sign": "yes"}, "the best-oriented polar phase's energy over that of the polar phase in the film's named orientation, in meV per formula unit": {"r²SCAN+rVV10": -0.1, "r²SCAN": 0.0, "PBEsol": 0.1, "LDA": 0.3, "HSE06": -0.2, "methods_agree_on_the_sign": "too close to tell"}, "the polar phase's gap, in eV": {"r²SCAN+rVV10": -0.03, "r²SCAN": -0.03, "PBEsol": -0.02, "LDA": -0.03, "HSE06": -0.03, "methods_agree_on_the_sign": "too close to tell"}, "the polar phase's last filled and first empty levels, in eV": {"HSE06": [0.02, -0.01]}}, "phases": {"polar orthorhombic (Pca2₁)": {"search": "PET-MAD relaxed 1 start, of which 1 kept this phase, and r²SCAN+rVV10 refined 1.", "r²SCAN+rVV10": {"a_b_c_A": [5.253, 5.09, 5.067], "angles_deg": [90.0, 91.1, 90.0], "volume_per_cation_site_A3": 33.87, "by_element": {"Hf": {"coordination": 6.8, "bond_A": 2.139, "bader_charge_e": 2.73}, "Zr": {"coordination": 6.7, "bond_A": 2.151, "bader_charge_e": 2.69}, "O": {"coordination": 3.4, "bond_A": 2.144, "bader_charge_e": -1.36}}, "mean_anion_shifts_from_fluorite_A": {"tetragonal_along_a": 0.355, "polar_along_c": 0.278, "antipolar_along_c": 0.273}, "mean_stress_in_the_plane_GPa": 3.6}, "r²SCAN": {"a_b_c_A": [5.27, 5.101, 5.081], "angles_deg": [90.0, 91.1, 90.0]}, "PBEsol": {"a_b_c_A": [5.244, 5.085, 5.06], "angles_deg": [90.0, 91.1, 90.0]}, "LDA": {"a_b_c_A": [5.199, 5.047, 5.018], "angles_deg": [90.0, 91.1, 90.0]}, "gap_eV": {"r²SCAN+rVV10": 4.55, "r²SCAN": 4.55, "PBEsol": 4.01, "LDA": 4.03, "HSE06": 5.69}}, "monoclinic (P2₁/c)": {"search": "PET-MAD relaxed 16 starts, of which 16 kept this phase, and r²SCAN+rVV10 refined 14.", "r²SCAN+rVV10": {"a_b_c_A": [5.032, 5.09, 5.306], "angles_deg": [93.6, 90.9, 93.8], "volume_per_cation_site_A3": 33.83, "by_element": {"Hf": {"coordination": 6.6, "bond_A": 2.127, "bader_charge_e": 2.72}, "Zr": {"coordination": 6.5, "bond_A": 2.139, "bader_charge_e": 2.68}, "O": {"coordination": 3.3, "bond_A": 2.13, "bader_charge_e": -1.35}}, "mean_stress_in_the_plane_GPa": 0.7}, "r²SCAN": {"a_b_c_A": [5.054, 5.101, 5.318], "angles_deg": [93.8, 90.8, 94.0]}, "PBEsol": {"a_b_c_A": [5.028, 5.085, 5.302], "angles_deg": [93.8, 90.8, 94.0]}, "LDA": {"a_b_c_A": [4.981, 5.047, 5.263], "angles_deg": [93.7, 90.8, 93.9]}, "gap_eV": {"r²SCAN+rVV10": 4.59, "r²SCAN": 4.57, "PBEsol": 4.01, "LDA": 4.03, "HSE06": 5.69}, "last_filled_and_first_empty_levels'_shifts_from_the_polar_phase_eV": {"HSE06": [-0.25, -0.25]}}, "antipolar orthorhombic (Pbca)": {"search": "PET-MAD relaxed 4 starts, of which 4 kept this phase, and r²SCAN+rVV10 refined 4.", "r²SCAN+rVV10": {"a_b_c_A": [5.262, 5.09, 5.035], "angles_deg": [90.0, 91.3, 90.0], "volume_per_cation_site_A3": 33.7, "by_element": {"Hf": {"coordination": 6.9, "bond_A": 2.144, "bader_charge_e": 2.73}, "Zr": {"coordination": 6.8, "bond_A": 2.156, "bader_charge_e": 2.69}, "O": {"coordination": 3.5, "bond_A": 2.148, "bader_charge_e": -1.36}}, "mean_stress_in_the_plane_GPa": 4.5}, "r²SCAN": {"a_b_c_A": [5.273, 5.101, 5.05], "angles_deg": [90.0, 91.4, 90.0]}, "PBEsol": {"a_b_c_A": [5.254, 5.085, 5.028], "angles_deg": [90.0, 91.3, 90.0]}, "LDA": {"a_b_c_A": [5.212, 5.047, 4.987], "angles_deg": [90.0, 91.3, 90.0]}, "gap_eV": {"r²SCAN+rVV10": 4.46, "r²SCAN": 4.44, "PBEsol": 3.9, "LDA": 3.92, "HSE06": 5.59}, "last_filled_and_first_empty_levels'_shifts_from_the_polar_phase_eV": {"HSE06": [-0.12, -0.22]}}, "tetragonal (P4₂/nmc)": {"search": "PET-MAD relaxed 2 starts, of which 2 kept this phase, and r²SCAN+rVV10 refined 2.", "r²SCAN+rVV10": {"a_b_c_A": [5.066, 5.09, 5.202], "angles_deg": [90.0, 91.7, 90.0], "volume_per_cation_site_A3": 33.52, "by_element": {"Hf": {"coordination": 6.5, "bond_A": 2.139, "bader_charge_e": 2.74}, "Zr": {"coordination": 6.6, "bond_A": 2.153, "bader_charge_e": 2.7}, "O": {"coordination": 3.3, "bond_A": 2.146, "bader_charge_e": -1.36}}, "mean_stress_in_the_plane_GPa": 2.0}, "r²SCAN": {"a_b_c_A": [5.076, 5.101, 5.225], "angles_deg": [90.0, 91.7, 90.0]}, "PBEsol": {"a_b_c_A": [5.059, 5.085, 5.187], "angles_deg": [90.0, 91.8, 90.0]}, "LDA": {"a_b_c_A": [5.023, 5.047, 5.125], "angles_deg": [90.0, 91.9, 90.0]}, "gap_eV": {"r²SCAN+rVV10": 4.8, "r²SCAN": 4.81, "PBEsol": 4.21, "LDA": 4.18, "HSE06": 5.94}, "last_filled_and_first_empty_levels'_shifts_from_the_polar_phase_eV": {"HSE06": [-0.23, 0.03]}}, "non-polar orthorhombic (Pbcn)": {"search": "PET-MAD relaxed 2 starts, of which 0 kept this phase, and r²SCAN+rVV10 refined 1.", "not_found": "In r²SCAN+rVV10 it relaxed to a structure nearer to the polar phase. It ended 0.03 Å rms from the pure polar phase, with 0 atoms over 0.7 Å from its sites, and 3% of the way to the monoclinic phase. That end lies at +0.0 meV per formula unit from the polar phase."}, "best-oriented polar": {"search": "PET-MAD relaxed 4 starts, of which 4 kept this phase, and r²SCAN+rVV10 refined 4.", "r²SCAN+rVV10": {"a_b_c_A": [5.272, 5.09, 5.053], "angles_deg": [90.0, 91.0, 90.0], "volume_per_cation_site_A3": 33.89, "by_element": {"Hf": {"coordination": 6.8, "bond_A": 2.139, "bader_charge_e": 2.73}, "Zr": {"coordination": 6.7, "bond_A": 2.151, "bader_charge_e": 2.69}, "O": {"coordination": 3.4, "bond_A": 2.144, "bader_charge_e": -1.36}}, "mean_stress_in_the_plane_GPa": 3.7}, "r²SCAN": {"a_b_c_A": [5.29, 5.101, 5.064], "angles_deg": [90.0, 91.0, 90.0]}, "PBEsol": {"a_b_c_A": [5.263, 5.085, 5.046], "angles_deg": [90.0, 91.0, 90.0]}, "LDA": {"a_b_c_A": [5.215, 5.047, 5.008], "angles_deg": [90.0, 91.0, 90.0]}, "gap_eV": {"r²SCAN+rVV10": 4.54, "r²SCAN": 4.55, "PBEsol": 3.99, "LDA": 4.0, "HSE06": 5.67}, "last_filled_and_first_empty_levels'_shifts_from_the_polar_phase_eV": {"HSE06": [-0.02, -0.03]}}}, "r²SCAN+rVV10_structure_of_the_polar_phase": {"cell_A": [[10.507, 0.007, -0.093], [0.0, 10.181, 0.0], [-0.099, 0.007, 10.134]], "fractional_positions": {"Hf": "0.0155 0.0089 0.9999; 0.0156 0.0095 0.4995; 0.9838 0.2416 0.7496; 0.0158 0.5091 0.5004; 0.9844 0.7422 0.2507; 0.2658 0.2418 0.4998; 0.2657 0.7410 0.4995; 0.4841 0.2428 0.2508; 0.4844 0.2427 0.7505; 0.5160 0.5088 0.0000; 0.5158 0.5087 0.4999; 0.4843 0.7415 0.2503; 0.7340 0.0086 0.7504; 0.7656 0.2405 0.9994; 0.7655 0.2411 0.4999; 0.7657 0.7415 0.0003", "Zr": "0.9847 0.2426 0.2507; 0.0142 0.5085 0.9993; 0.9843 0.7436 0.7505; 0.2347 0.0067 0.2506; 0.2344 0.0080 0.7493; 0.2654 0.2415 0.9994; 0.2350 0.5076 0.2507; 0.2349 0.5070 0.7497; 0.2649 0.7409 0.9995; 0.5155 0.0086 0.9997; 0.5150 0.0093 0.4991; 0.4854 0.7423 0.7500; 0.7350 0.0075 0.2499; 0.7345 0.5070 0.2505; 0.7347 0.5064 0.7506; 0.7656 0.7420 0.4997", "O": "0.1347 0.1421 0.1252; 0.1161 0.1435 0.3766; 0.1340 0.1451 0.6250; 0.1144 0.1435 0.8751; 0.0659 0.4091 0.1793; 0.1811 0.4094 0.4309; 0.0649 0.4090 0.6794; 0.1823 0.4098 0.9301; 0.1343 0.6438 0.1266; 0.1158 0.6444 0.3764; 0.1354 0.6435 0.6247; 0.1156 0.6432 0.8756; 0.0657 0.9084 0.1787; 0.1822 0.9097 0.4312; 0.0651 0.9106 0.6782; 0.1816 0.9102 0.9294; 0.3859 0.1073 0.1261; 0.3657 0.1089 0.3754; 0.3849 0.1083 0.6251; 0.3663 0.1079 0.8748; 0.3162 0.3402 0.1798; 0.4312 0.3422 0.4286; 0.3160 0.3400 0.6786; 0.4328 0.3418 0.9279; 0.3860 0.6063 0.1254; 0.3663 0.6077 0.3757; 0.3851 0.6067 0.6243; 0.3666 0.6062 0.8757; 0.3169 0.8399 0.1799; 0.4321 0.8407 0.4285; 0.3156 0.8406 0.6779; 0.4318 0.8412 0.9289; 0.6351 0.1448 0.1255; 0.6160 0.1456 0.3757; 0.6352 0.1446 0.6260; 0.6167 0.1443 0.8751; 0.5652 0.4092 0.1792; 0.6815 0.4096 0.4310; 0.5650 0.4090 0.6789; 0.6820 0.4090 0.9310; 0.6346 0.6441 0.1257; 0.6149 0.6435 0.3758; 0.6349 0.6426 0.6256; 0.6159 0.6433 0.8770; 0.5662 0.9086 0.1801; 0.6826 0.9106 0.4302; 0.5663 0.9106 0.6801; 0.6830 0.9093 0.9289; 0.8850 0.1066 0.1243; 0.8660 0.1075 0.3762; 0.8846 0.1061 0.6251; 0.8658 0.1062 0.8750; 0.8158 0.3407 0.1773; 0.9306 0.3421 0.4300; 0.8156 0.3392 0.6792; 0.9315 0.3400 0.9277; 0.8849 0.6078 0.1258; 0.8671 0.6072 0.3758; 0.8857 0.6064 0.6256; 0.8647 0.6081 0.8761; 0.8161 0.8399 0.1794; 0.9327 0.8423 0.4280; 0.8156 0.8418 0.6798; 0.9320 0.8410 0.9311"}}, "run_times": ["one phase's search with PET-MAD, and its r²SCAN+rVV10 relaxations in our DFT code, 5 runs (96 atoms): 59 to 85 s each on 4 vCPUs (AMD EPYC).", "tighter r²SCAN+rVV10 relaxations of the phases in our DFT code, 6 runs (96 atoms): 54 to 124 s each on 8 vCPUs (AMD EPYC, AMD EPYC 9755, Intel Xeon).", "one phase's r²SCAN+rVV10 relaxations in our DFT code as a clamped film, with starts and steps from PET-MAD, 7 runs (96 atoms): 53 to 1,031 s each on 8 vCPUs (AMD EPYC 9755, Intel Xeon).", "r²SCAN+rVV10 single points in our DFT code, with a search for lower electronic states and Bader charges (96 atoms): 1,503 s on 8 vCPUs (AMD EPYC).", "the phases, bands and saddle relaxed again in r²SCAN, in our DFT code, with steps from PET-MAD, 2 runs (96 atoms): 161 to 1,806 s each on 8 vCPUs (AMD EPYC 9755, Intel Xeon).", "tighter r²SCAN relaxations of the phases in our DFT code, 2 runs (96 atoms): 53 to 248 s each on 8 vCPUs (AMD EPYC, AMD EPYC 9755).", "r²SCAN single points in our DFT code, with a search for lower electronic states (96 atoms): 1,442 s on 8 vCPUs (Intel Xeon).", "the phases, bands and saddle relaxed again in PBEsol, in our DFT code, with steps from PET-MAD, 2 runs (96 atoms): 56 to 1,208 s each on 8 vCPUs (AMD EPYC, AMD EPYC 9755).", "tighter PBEsol relaxations of the phases in our DFT code, 2 runs (96 atoms): 34 to 154 s each on 8 vCPUs (AMD EPYC, AMD EPYC 9755).", "PBEsol single points in our DFT code, with a search for lower electronic states (96 atoms): 131 s on 8 vCPUs (AMD EPYC).", "the phases, bands and saddle relaxed again in LDA, in our DFT code, with steps from PET-MAD, 2 runs (96 atoms): 140 to 1,477 s each on 8 vCPUs (AMD EPYC 9755, Intel Xeon).", "tighter LDA relaxations of the phases in our DFT code, 2 runs (96 atoms): 34 to 157 s each on 8 vCPUs (AMD EPYC, AMD EPYC 9755).", "LDA single points in our DFT code, with a search for lower electronic states (96 atoms): 123 s on 8 vCPUs (AMD EPYC).", "HSE06 single points in our DFT code, with a search for lower electronic states, 3 runs (96 atoms): 65 to 84 s each on one H100.", "r²SCAN+rVV10 single points in our DFT code, with a search for lower electronic states (96 atoms): 242 s on 8 vCPUs (AMD EPYC 9755)."]}